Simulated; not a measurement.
{"formula": "Nb3Ir", "space_group": "Pm-3n", "property": "electric field gradients and quadrupole couplings", "method": {"name": "r²SCAN", "program": "dft", "known_error": "In our tests on 74 crystals, 83 quadrupole couplings of various elements lay typically 10% from the measured ones, and within 25% four times in five, though small ones can be far off."}, "notes": ["The gradients are for atoms at rest. Vzz is the tensor's principal value of largest size. A coupling is the size of eQVzz/h, for the isotope's tabulated quadrupole moment Q (Stone, IAEA, INDC(NDS)-0833, 2021).", "Spin–orbit coupling is left out, which can move the gradients at and beside Ir. In our tests it moved some heavy elements' by next to nothing, and Bi's in Bi₂Se₃ by over half."], "structure": {"cell": {"a": 5.149}, "sites": [["Nb", "6c", 0.25, 0, 0.5], ["Ir", "2a", 0, 0, 0]], "relaxed_in": "r²SCAN", "starting_structure": "a measured one from the Crystallography Open Database"}, "values": {"sites": {"Nb": {"Vzz_1e21_V_per_m2": 8.55, "asymmetry": 0.0, "Vzz_axis": "along ⟨100⟩ (towards a neighbouring Nb)", "isotope": "93Nb", "quadrupole_coupling_size_MHz": 66.1, "highest_NQR_line_MHz": 11.0}, "Ir": {"Vzz_1e21_V_per_m2": 0.0}}}, "ground_state": {"method": "r²SCAN", "program": "dft", "energy_above_hull_meV_per_atom": 0, "magnetic_order": "none"}, "notes_on_the_results": {"notes": ["By Löwdin's projections, Nb's d orbitals hold 4.31 electrons, and dxy + dx²−y² − (dxz + dyz)/2 − dz² is −0.40, with z along the axis of Vzz. These counts move charge from anions to cations, so they compare only between sites with like neighbours, and to about 0.03 electron. A positive imbalance makes Vzz more positive, but uneven p orbitals, which aren't counted, often outweigh it."]}, "run_times": {"this_property": ["r²SCAN single point with electric field gradients, 2 runs (8 atoms): 8 s (1,372 k-points) and 15 s (2,916 k-points) on 4 vCPUs (AMD EPYC).", "r²SCAN single point (8 atoms, 686 k-points): 7 s on 4 vCPUs (AMD EPYC).", "Together these used 2.0 vCPU-minutes."]}}